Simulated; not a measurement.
{"formula": "CuPuH2Cl8", "space_group": "P-1", "property": "refractive index and optical absorption", "method": {"name": "r²SCAN+rVV10 by independent particles, moved to HSE06's gap, without excitons, local fields, phonons or spin–orbit coupling", "program": "dft", "known_error": "We have no test on magnets, and in our tests on 54 other crystals with direct gaps over 1.2 eV, it missed the refractive index measured below the gap by 3% on average."}, "notes": ["Spin–orbit coupling, which is left out, splits a partly filled f shell, and may change the gap and this spectrum markedly.", "The onsets share the error of HSE06's gap. We have no test on such magnets, and in our tests on four magnetic dioxides of actinides HSE06 missed the measured gap by 0.3 eV on average.", "Coordinates of k are in the reciprocal axes of the conventional cell.", "The remaining notes are on the crystal's structure and ground state.", "r²SCAN binds monovalent Cu in halides too weakly against divalent Cu and the metal, by 0.3 to 0.5 eV for each Cu atom in our tests against measurement. So it makes the real CuCl, CuBr and CuI unstable, and halides with less Cu too stable.", "A partly filled 5f shell has several states in r²SCAN, and a calculation can end in one that is up to 0.1 eV per atom above the lowest, with another gap and another ranking of the magnetic orders.", "r²SCAN puts the filled 5f levels of plutonium too high and the empty ones too low, so the real gap may be much wider than r²SCAN's, as it was by 1.5 to 2 eV in our tests of three dioxides.", "With spin–orbit coupling a gap in r²SCAN+rVV10 is usually too narrow, so it needn't be nearer the real one than the gap without.", "r²SCAN+rVV10 can choose the wrong magnetic order, or give one to a crystal that really has none."], "caution": "Some of these results are doubtful; see the notes after them.", "values": {"refractive_index_at_long_wavelengths": 1.84, "electronic_permittivity": 3.4, "refractive_index_at_589_nm": 1.91, "refractive_index_at_589_nm_by_polarisation": {"at 48° from a": 1.84, "at 43° from a": 1.88, "at 12° from b": 2.01}, "birefringence_at_long_wavelengths": 0.156, "birefringence_at_589_nm": 0.175, "abbe_number": 13, "onset_of_direct_absorption_at_1_per_μm_eV": 2.87, "onset_above_band_gap_eV": 0.14, "onset_of_direct_absorption_at_10_per_μm_eV": 3.47, "direct_absorption_at_589_nm_per_μm": 0, "efficiency_of_an_ideal_solar_cell_0.5_μm_thick_by_direct_absorption_percent": 6.0}, "structure": {"cell": {"a": 6.005, "b": 7.333, "c": 7.308, "alpha": 119.93, "beta": 87.53, "gamma": 89.57}, "sites": [["Cu", "1a", 0, 0, 0], ["Pu", "1c", 0, 0.5, 0], ["H", "2i", 0.2765, 0.9924, 0.3504], ["Cl", "2i", 0.2212, 0.697, 0.8334], ["Cl", "2i", 0.2236, 0.1361, 0.836], ["Cl", "2i", 0.2675, 0.6635, 0.2979], ["Cl", "2i", 0.2655, 0.1732, 0.3568]], "relaxed_in": "r²SCAN+rVV10", "starting_structure": "a calculated one from the Alexandria database"}, "ground_state": {"method": "r²SCAN+rVV10", "program": "dft", "energy_above_hull_meV_per_atom": 35, "magnetic_order": "ferrimagnetic"}, "notes_on_the_results": {"notes": ["Every transition is moved up by 1.76 eV, which makes the least direct gap 2.78 eV, as in HSE06. The band gap in HSE06 is 2.73 eV, and without a phonon or the flip of a spin nothing is absorbed between the two.", "The transition across r²SCAN+rVV10's least direct gap, at the zone-boundary point k = (0, 0.5, −0.5), is forbidden or nearly so: its Kane energy 2|p|²/m is under 0.01 eV. No transition at that point up to 3.0 eV higher has a mean Kane energy of 1 eV.", "Some polarisation reaches 1 per μm at 2.82 eV, and at 2.95 eV all of them do, a spread of 0.13 eV. The first polarisation lies at 37° from c and the last at 32° from b, 88° apart.", "Up to 10 eV, the mean ε₂, smoothed by 0.1 eV, has 5 peaks, of which the lowest in energy and the most prominent are 1.0 at 3.5 eV, 1.2 at 4.0 eV, 2.3 at 6.0 eV and 1.8 at 7.4 eV.", "Sunlight (AM1.5G) offers 3.7 mA/cm² above the band gap of 2.73 eV, of which a film 500 nm thick on a mirror, with no reflection at its front, absorbs 2.7 by direct transitions. With only the radiative loss of a perfect absorber with that gap, a film's efficiency would be 6.0%. That is as uncertain as the absorption near the edge.", "The shift exceeds the gap that it corrects, so the strength of the absorption near the edge is uncertain. Where that absorption is strong, the index is uncertain too, even at long wavelengths. In a magnet one shift for all transitions is crude, and those within an ion's own shell, which colour many such crystals, are missing. Local fields would lower the index and the absorption most for light polarised perpendicular to its chains. With Pu, spin–orbit coupling could lower the edge by anything from almost nothing to about 1.2 eV, and no value from this spectrum is corrected for that. If p, d or f levels of Pu form a band edge, spin–orbit coupling mixes them, which can brighten a weak or forbidden transition, though not one that parity forbids, and can shrink the spread between polarisations. r²SCAN+rVV10 misplaces the f levels of Pu, so the transitions from or to them are unreliable.", "The remaining notes are on the crystal's structure and ground state.", "The crystal's relaxation moved far from the starting structure.", "The ground state's moments on plutonium are the spins alone, without the orbital moments that spin–orbit coupling brings. The real moments on plutonium, and their order, may be quite different, or they may vanish."]}, "run_times": {"this_property": ["HSE06 single point with band energies, 2 runs (12 atoms, 36 k-points, bands at 8 k-points, spin-polarised): 5.2 to 11 min each on 16 vCPUs (Intel Xeon).", "PBEsol+U single point, 2 runs (12 atoms, 8 k-points, spin-polarised): 12 to 18 s each on 4 vCPUs (Intel Xeon).", "PBEsol+U search for the lowest filling of the orbitals (12 atoms, 8 k-points, spin-polarised, light settings): 32 s on 4 vCPUs (Intel Xeon).", "r²SCAN+rVV10 single point with independent-particle optics, 2 runs (12 atoms, 160 k-points, spin-polarised): 58 s (1 k-point for the optics, 30 empty bands) and 9.4 min (64 empty bands, k·p interpolation between the k-points) on 16 vCPUs.", "Together these used 7.2 vCPU-hours."]}}